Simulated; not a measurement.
{"formula": "C7H7Cl2CuNO", "space_group": "P-1", "property": "Bader charges", "method": {"name": "r²SCAN+rVV10, with Bader's analysis of the density", "program": "our DFT code", "known_error": "In our tests on over 100 crystals, our DFT code's and VASP's mean charges of an element differed by 0.01 e in the median, and by about 0.3 e at most, in perchlorates, where our DFT code's match a calculation with all the electrons."}, "notes": ["Sites are numbered by element in the order of the structure's list, and are given only where an element's atoms differ by 0.05 e or more.", "A Bader charge is not an oxidation state: in a salt it's usually smaller, and in an alloy it also counts how the atoms share the space.", "Our own script averages the atoms' charges, and gives any maximum of the density on a bond between two like atoms of a non-metal or metalloid to those atoms.", "The remaining notes are on the crystal's structure and ground state.", "r²SCAN binds monovalent Cu in oxides too weakly against divalent Cu and the metal, by about 0.1 eV for each Cu atom in our test against measurement. So it makes Cu₂O unstable against CuO and Cu, though the real one is stable. r²SCAN binds monovalent Cu in halides too weakly against divalent Cu and the metal, by 0.3 to 0.5 eV for each Cu atom in our tests against measurement. So it makes the real CuCl, CuBr and CuI unstable, and halides with less Cu too stable.", "Without a U, the gap in r²SCAN+rVV10 of a compound with moments on an open d shell can be several times too narrow.", "r²SCAN+rVV10 can choose the wrong magnetic order, or give one to a crystal that really has none."], "caution": "The crystal's structure or ground state is in some doubt; see the notes after the results.", "values": {"mean_charges_e": {"N": -1.31, "H": 0.11, "Cu": 1.07, "C": 0.27, "O": -1.17, "Cl": -0.62}, "charges_of_unlike_sites_e": {"H1": 0.14, "H2": 0.1, "H3": 0.11, "H4": 0.15, "H5": 0.12, "H6": 0.1, "H7": 0.07, "C1": -0.02, "C2": 0.5, "C3": 0.93, "C4": -0.02, "C5": 0.54, "C6": -0.01, "C7": -0.06}, "mean_basin_volumes_Å3": {"N": 12.6, "H": 5.6, "Cu": 11.9, "C": 9.6, "O": 15.2, "Cl": 30.0}}, "structure": {"cell": {"a": 7.668, "b": 7.87, "c": 8.222, "alpha": 103.22, "beta": 112.06, "gamma": 105.14}, "sites": [["N", "2i", 0.1069, 0.3345, 0.2019], ["H", "2i", 0.0761, 0.3308, 0.7847], ["H", "2i", 0.2169, 0.1025, 0.6561], ["H", "2i", 0.2474, 0.9482, 0.328], ["H", "2i", 0.2963, 0.5024, 0.1289], ["H", "2i", 0.3319, 0.045, 0.092], ["H", "2i", 0.3539, 0.9544, 0.6617], ["H", "2i", 0.3792, 0.1015, 0.8766], ["Cu", "2i", 0.2635, 0.4655, 0.4812], ["C", "2i", 0.0311, 0.284, 0.8821], ["C", "2i", 0.0663, 0.8161, 0.8576], ["C", "2i", 0.0977, 0.8548, 0.7014], ["C", "2i", 0.1468, 0.8691, 0.1793], ["C", "2i", 0.1556, 0.3823, 0.0749], ["C", "2i", 0.1961, 0.9223, 0.047], ["C", "2i", 0.2737, 0.0139, 0.7297], ["O", "2i", 0.0358, 0.2499, 0.4615], ["Cl", "2i", 0.3553, 0.6062, 0.7852], ["Cl", "2i", 0.4821, 0.7161, 0.4741]], "relaxed_in": "r²SCAN+rVV10", "starting_structure": "a measured one from the Crystallography Open Database"}, "ground_state": {"method": "r²SCAN+rVV10", "program": "our DFT code", "energy_above_hull_meV_per_atom": 213, "magnetic_order": "ferromagnetic", "kind_of_order_is_decided_in_this_method": false}, "notes_on_the_results": {"notes": ["The remaining notes are on the crystal's structure and ground state.", "Its volume ends 6% smaller than in the measured structure from which it began. The calculation leaves out thermal and zero-point expansion.", "The magnetic order is undecided, since the lowest states are too close to rank with confidence.", "The gap depends on the order: in r²SCAN+rVV10 and on the same k-points, another state, with opposed spins and no net moment, has a gap that is 0.05 eV wider."]}, "run_times": {"this_property": ["Our DFT code, r²SCAN+rVV10 single point with Bader charges (38 atoms, 120 k-points, spin-polarised): 86 s on 16 vCPUs (AMD EPYC)."]}}